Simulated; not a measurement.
{"formula": "MgAg6In", "space_group": "Amm2", "property": "electric field gradients and quadrupole couplings", "method": {"name": "r²SCAN", "program": "dft", "known_error": "In our tests on 74 crystals, 83 quadrupole couplings of various elements lay typically 10% from the measured ones, and within 25% four times in five, though small ones can be far off."}, "notes": ["The gradients are for atoms at rest. Vzz is the tensor's principal value of largest size. A coupling is the size of eQVzz/h, for the isotope's tabulated quadrupole moment Q (Stone, IAEA, INDC(NDS)-0833, 2021). A site's number counts its element's sites in the structure's order.", "Spin–orbit coupling is left out, which can move the gradients at and beside In. In our tests it moved some heavy elements' by next to nothing, and Bi's in Bi₂Se₃ by over half."], "caution": "Some of these results are doubtful; see the notes after them.", "values": {"sites": {"Mg": {"Vzz_1e21_V_per_m2": -0.26, "asymmetry": 0.52, "isotope": "25Mg", "quadrupole_coupling_size_MHz": 1.24, "highest_NQR_line_MHz": 0.356}, "Ag1": {"Vzz_1e21_V_per_m2": 3.84, "asymmetry": 0.27}, "Ag2": {"Vzz_1e21_V_per_m2": -1.26, "asymmetry": 0.39}, "Ag3": {"Vzz_1e21_V_per_m2": 2.81, "asymmetry": 0.33}, "Ag4": {"Vzz_1e21_V_per_m2": -1.23, "asymmetry": 0.17}, "In": {"Vzz_1e21_V_per_m2": 0.7, "asymmetry": 0.28, "Vzz_axis": "along c", "isotope": "115In", "quadrupole_coupling_size_MHz": 13.0, "highest_NQR_line_MHz": 2.15}}}, "structure": {"cell": {"a": 4.788, "b": 5.801, "c": 10.302}, "sites": [["Mg", "2a", 0, 0, 0], ["Ag", "2a", 0, 0, 0.4976], ["Ag", "2b", 0.5, 0, 0.162], ["Ag", "4d", 0, 0.2474, 0.251], ["Ag", "4e", 0.5, 0.2499, 0.9122], ["In", "2b", 0.5, 0, 0.6622]], "relaxed_in": "r²SCAN", "starting_structure": "a calculated one from the Alexandria database"}, "ground_state": {"method": "r²SCAN", "program": "dft", "energy_above_hull_meV_per_atom": 7, "magnetic_order": "none"}, "notes_on_the_results": {"notes": ["At In, a coarser mesh of k-points changes the gradient by 9%.", "By Löwdin's projections, In's p orbital along the axis of Vzz holds 0.97 electrons, and the two across it 0.99 each on average. These counts move charge from anions to cations, so they compare only between sites with like neighbours, and to about 0.03 electron. In our tests an imbalance of under 0.2 electron followed the gradient poorly.", "At Mg, Ag1, Ag2, Ag3 and Ag4, a coarser mesh of k-points may change the gradient by up to a quarter, or by 0.04 × 10²¹ V/m² where it is small."]}, "run_times": {"this_property": ["r²SCAN single point with electric field gradients, 2 runs (8 atoms): 23 s (1,280 k-points) and 35 s (2,808 k-points) on 16 vCPUs (Intel Xeon).", "r²SCAN single point (8 atoms, 640 k-points): 87 s on 4 vCPUs (Intel Xeon).", "Together these used 21 vCPU-minutes."]}}